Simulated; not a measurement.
{"formula": "Ta6IrSb", "space_group": "Pm-3", "property": "relaxed structure and formation energy", "method": {"name": "r²SCAN", "program": "our DFT code", "known_error": "On alloys and other crystals with few anions or none in our tests, it missed measured formation enthalpies by 0.05 eV per atom and volumes by 1.5% on average. Its competing phases and elements may have used any of our builds. Put on one zero, their energies agreed within 0.13 meV per atom in nine of ten, but about one magnetic run in fifty ended in another state."}, "notes": ["A learned potential took the relaxation's first steps, and DFT finished it. No distortion of lower symmetry was looked for, except any that an order of spins or orbitals brings, so the crystal may be unstable against one.", "The values with spin–orbit coupling rest on a further run, with no atom moved. All the others leave it out. In our tests on six compounds, our DFT code and VASP differed by 0.01 eV per atom on average in the coupling's effect on the formation energy.", "The hull is built from a list of measured and predicted phases of these elements, in the same method. Most of those were relaxed by a learned potential and then loosely by DFT, which in a few left the potential's cell as it was.", "In our tests the cohesive energies of 22 transition metals missed by 0.4 eV per atom on average, and a compound carries its elements' errors in proportion.", "The states at the Fermi level are averaged over about 0.1 eV.", "The formation energy is relative to bcc Ta, fcc Ir and rhombohedral Sb.", "Our list of phases has no other structure of this formula, so none was compared."], "structure": {"cell": {"a": 5.212}, "sites": [["Ta", "6f", 0.246, 0, 0.5], ["Ir", "1a", 0, 0, 0], ["Sb", "1b", 0.5, 0.5, 0.5]], "relaxed_in": "r²SCAN", "before_relaxation": {"source": "a calculated one from the Open Quantum Materials Database", "space_group": "Pm-3", "cell": {"a": 5.236}, "sites": [["Ta", "6f", 0.2461, 0, 0.5], ["Ir", "1a", 0, 0, 0], ["Sb", "1b", 0.5, 0.5, 0.5]]}}, "values": {"formation_energy_eV_per_atom": -0.266, "energy_above_hull_meV_per_atom": 88, "cohesive_energy_eV_per_atom": 7.44, "band_gap_eV": 0.0, "states_at_fermi_level_per_eV_per_atom": 0.74, "unenhanced_sommerfeld_coefficient_mJ_per_K2_per_mol_of_atoms": 1.73, "density_g_per_cm3": 16.41, "volume_Å3_per_atom": 17.7, "magnetic_order": "none", "formation_energy_with_spin_orbit_eV_per_atom": -0.293, "band_gap_with_spin_orbit_eV": 0.0, "states_at_fermi_level_with_spin_orbit_per_eV_per_atom": 0.33, "dimensions_of_bonding": 3, "is_polar": false, "nearest_neighbours_Å": {"Ta–Ta": 2.56, "Ta–Ir": 2.9, "Ta–Sb": 2.92}, "neighbours": {"Ta": "10 Ta (1 at 2.56, 1 at 2.65 and 8 at 3.19 Å), 2 Ir at 2.90 Å and 2 Sb at 2.92 Å", "Ir": "12 Ta at 2.90 Å [icosahedron]", "Sb": "12 Ta at 2.92 Å [icosahedron]"}, "lowest_mixture_of_other_formulas": [{"formula": "Ta3Ir", "space_group": "Pm-3n", "share_of_atoms": 0.5, "formation_energy_eV_per_atom": -0.542, "structure_is_by_analogy": true}, {"formula": "Ta3Sb", "space_group": "Pm-3n", "share_of_atoms": 0.5, "formation_energy_eV_per_atom": -0.164, "structure_is_from": "the Materials Project"}], "energy_above_that_mixture_meV_per_atom": 88}, "notes_on_the_results": {"notes": ["No lower state came from starting with parallel spins.", "With spin–orbit coupling it has no gap, as the last band that the electrons could fill and the next touch. Without it there is none, as they overlap by at least 0.12 eV. Spin–orbit coupling's change in the states at the Fermi level is so large that it may come from a sharp peak in the density of states, and is then unreliable."]}, "run_times": {"relaxation_and_ground_state": ["The learned potential PET-MAD, first guess at the structure, which DFT may not use (8 atoms): 16 s on 4 vCPUs (AMD EPYC).", "Our DFT code, r²SCAN single point, 5 runs (8 atoms): from 5 s (250 k-points, light settings) to 13 s (250 k-points, spin-polarised, light settings) on 4 vCPUs (Intel Xeon), summing to 49 s.", "Our DFT code, r²SCAN relaxation (8 atoms, 250 k-points, 4 steps): 14 s on 4 vCPUs (Intel Xeon).", "Our DFT code, r²SCAN single point with band energies (8 atoms, 432 k-points, bands at 100 k-points): 24 s on 4 vCPUs (Intel Xeon).", "Our DFT code, r²SCAN single point with density of states (8 atoms, 128 k-points, 1,024-point k-mesh for the density of states): 12 s on 4 vCPUs (Intel Xeon).", "Our DFT code, r²SCAN+SOC single point with density of states (8 atoms, 128 k-points, 1,024-point k-mesh for the density of states): 17 s on 16 vCPUs (AMD EPYC).", "Our DFT code, r²SCAN+SOC single point with band energies (8 atoms, 128 k-points, bands at 11 k-points): 20 s on 4 vCPUs (Intel Xeon).", "Our DFT code, r²SCAN+SOC single point with band energies (8 atoms, 128 k-points, with a search for the band edges over many further k-points): 23 s on 16 vCPUs (Intel Xeon).", "Together these used 20 vCPU-minutes."]}}